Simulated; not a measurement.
{"material": "amorphous SiO₂/largely crystalline HfO₂ with an oxide layer of 75% Be and 25% Ge", "family": "dipole layers between amorphous silica and largely crystalline hafnia", "design": {"dopant": "Be", "codopant": "Ge", "share": 25}, "added_cations_1e14_per_cm2": {"Be": 5.44, "Ge": 1.81}, "method": "Learned potentials made this structure. NEP89 quenched the two films, and PET-MAD relaxed them, and then, with every mass set to 25 u, melted the middle of the stack at 5000 K, held it at 3200 K for 4.5 ps, cooled it to 1400 K in 9 ps and then to 100 K, and relaxed it. r²SCAN at 500 eV (PAW, Γ point, dipole correction) then relaxed it for up to 12 steps, towards 0.12 eV/Å. Atoms tagged 0 stayed where the potentials put them, and those tagged 2 moved as one body. The undoped stacks' and crystalline oxides' values were calculated beforehand in the DFT code, with the same PAW files. A threshold shift is the vacuum step of a blank, which is the same stack with a layer of HfO₂, less this stack's.", "check_against_measurements": "This method missed its check: for six elements, differences between mean shifts were 0.32 V off, where 0.25 was allowed and predicting no change gives 0.44. That supports a large change's direction, and not its size. The other quantities are unchecked. No measured shift was compared for Be. No measured shift was compared for Ge.", "limits": "There is no silicon channel, gate metal or fixed charge, and the layer was put at the interface by hand. The potentials have no explicit long-range electrostatics. PET-MAD's energies favour large dipoles more than r²SCAN's do, so it probably exaggerates differences between layers. The slab's free faces can set its gap. The melt's height is fixed by an assumed volume for each oxide, which the added thickness mostly repeats.", "note": "This is one small glass. Its step scatters from glass to glass by 0.6 to 1.2 V, depending on the layer, so only the mean of many is a prediction. A state's shares are as the DFT code divides it among the atoms, and another division would give other shares.", "zero_of_the_shifts": "The blank only adds HfO₂ to HfO₂, which should shift nothing, yet its vacuum step lies 0.26 ± 0.05 V from that of the stack with no layer, for an unknown cause. So the zero of these shifts is unsure by about that much, and those from the blank were mostly more negative than the measured ones.", "threshold_shift_of_all_cells_V": {"mean": 0.095, "standard_error": 0.079, "cells": 124, "mean_from_the_stack_with_no_layer": 0.355}, "r2SCAN": {"vacuum_step_hafnia_less_silica_eV": -1.443, "slab_gap_eV": 4.031, "highest_filled_state_shares": {"O": 0.96, "Si": 0.0, "Hf": 0.04, "Be": 0.0, "Ge": 0.0}, "lowest_empty_state_shares": {"O": 0.55, "Si": 0.03, "Hf": 0.09, "Be": 0.03, "Ge": 0.29}, "threshold_shift_V": -0.398, "largest_force_left_eV_per_angstrom": 0.891, "dopants": {"Be": {"effective_coordination_number": 3.51, "oxygen_bond_angstrom": 1.609, "share_of_its_oxygens_on_Si": 0.59, "share_of_its_oxygens_on_Hf": 0.65}, "Ge": {"effective_coordination_number": 3.81, "oxygen_bond_angstrom": 1.767, "share_of_its_oxygens_on_Si": 0.12, "share_of_its_oxygens_on_Hf": 0.62}}, "Si_O_Si_bridges": 39, "oxygens_on_one_Si": 18, "O_O_bonds": 0}, "structure_from_the_learned_potentials": {"cell_angstrom": [10.5, 10.5, 28.0], "elements": "O Si O Si O O Si Si O Si O Si O O O O Si O O O O Si Si O O O Si O O O O O Si O O O O Si O O O O Si O O Si Si Si O O O Si O O Si O O O O O O Si Si O O O O O Si Si Si Si O Hf O O Hf O O O Hf Hf O O O Hf O Hf O Hf O O Hf O O O O Hf O O O O O Hf Hf O O Hf Hf O O Hf Hf O Hf O O Hf O O O O O O O O Hf O Hf O Hf O O O O O O Hf O O O Hf Hf Hf O Be O Be O Be Ge Be O Be O O O Ge O Be O O", "tags": "001110000111110001010111100110010101011101101011111100110110000000000011112222222112121111212222121111112121222222222121111222211122121211112111111111111111111111", "positions_angstrom": [[10.264, 2.8, 5.429], [2.263, 7.018, 6.974], [5.67, 3.929, 12.162], [8.585, 10.02, 10.959], [4.198, 6.842, 10.77], [3.798, 2.827, 8.218], [10.419, 5.594, 7.469], [8.931, 3.667, 5.938], [3.517, 6.931, 5.97], [5.148, 7.888, 11.609], [2.361, 1.14, 9.838], [3.632, 2.107, 9.663], [8.052, 5.02, 12.267], [5.492, 9.124, 10.648], [2.628, 7.058, 8.554], [5.298, 7.05, 7.794], [6.586, 6.3, 8.386], [8.26, 9.149, 12.264], [7.691, 7.498, 8.452], [8.854, 6.745, 10.652], [1.378, 5.684, 6.79], [1.186, 8.376, 17.321], [3.269, 8.519, 14.065], [9.023, 2.795, 9.951], [10.474, 8.543, 13.453], [4.754, 1.205, 6.277], [3.985, 2.627, 6.614], [7.34, 0.302, 10.283], [1.03, 10.029, 11.437], [5.816, 10.239, 8.248], [1.142, 0.468, 6.059], [4.43, 8.394, 12.943], [9.658, 3.0, 8.499], [10.442, 0.518, 13.915], [2.437, 2.69, 6.066], [8.026, 1.44, 14.996], [10.167, 6.987, 8.245], [7.466, 6.069, 11.182], [4.92, 1.261, 10.152], [9.517, 0.78, 11.341], [7.506, 3.908, 5.152], [2.87, 9.007, 10.126], [5.846, 10.464, 9.839], [3.308, 9.922, 7.369], [2.313, 9.808, 13.699], [5.055, 7.336, 6.207], [1.746, 10.15, 9.962], [9.077, 7.604, 9.277], [6.609, 5.612, 9.868], [5.928, 3.198, 17.368], [9.305, 9.115, 9.791], [2.575, 2.7, 15.668], [1.452, 8.335, 6.465], [1.031, 9.946, 8.466], [2.758, 7.378, 10.131], [3.342, 3.373, 10.629], [5.306, 8.948, 5.983], [1.671, 6.797, 11.131], [6.474, 7.051, 12.008], [5.923, 6.235, 5.341], [10.247, 4.506, 8.651], [1.723, 9.815, 7.044], [6.281, 4.722, 5.913], [6.855, 5.044, 7.402], [4.933, 3.802, 5.985], [8.547, 2.899, 7.321], [9.44, 5.187, 6.248], [0.447, 2.175, 7.914], [0.943, 2.064, 6.344], [4.836, 10.209, 6.942], [0.841, 9.909, 13.046], [9.311, 2.364, 11.466], [0.516, 5.572, 13.288], [2.418, 0.879, 18.545], [0.62, 6.408, 22.785], [0.615, 8.85, 22.847], [9.37, 2.462, 22.424], [2.366, 6.458, 20.826], [4.115, 6.407, 22.784], [2.367, 1.21, 20.842], [2.366, 7.704, 22.415], [6.037, 2.299, 15.558], [7.771, 2.427, 19.0], [9.366, 9.182, 21.033], [1.022, 2.623, 18.73], [5.869, 2.462, 22.424], [4.244, 0.089, 19.179], [7.969, 5.484, 15.546], [5.045, 8.158, 17.846], [2.411, 4.194, 18.554], [5.863, 6.462, 20.826], [0.296, 8.954, 16.025], [0.619, 5.045, 21.308], [2.367, 3.928, 21.027], [7.618, 8.85, 22.848], [0.617, 3.607, 22.843], [8.83, 6.822, 14.007], [9.367, 7.706, 22.417], [6.504, 5.755, 16.877], [6.757, 3.929, 14.572], [1.363, 3.001, 14.528], [4.117, 2.499, 15.05], [7.818, 9.074, 16.057], [9.526, 6.562, 18.639], [4.117, 10.297, 21.324], [5.921, 0.657, 16.955], [9.37, 6.458, 20.83], [9.619, 2.492, 14.19], [7.618, 10.298, 21.327], [5.868, 3.933, 21.029], [7.618, 1.165, 22.801], [2.368, 2.46, 22.425], [0.617, 10.297, 21.325], [9.371, 3.928, 21.025], [7.62, 5.044, 21.306], [0.62, 1.163, 22.801], [4.115, 8.848, 22.845], [9.802, 1.648, 18.848], [4.118, 1.162, 22.8], [7.334, 10.46, 19.171], [4.149, 5.285, 19.092], [2.548, 4.038, 16.627], [9.61, 0.904, 17.053], [5.868, 9.186, 21.037], [7.621, 3.607, 22.839], [5.868, 1.214, 20.842], [5.866, 7.704, 22.415], [8.639, 3.938, 16.786], [5.806, 6.452, 18.621], [2.485, 9.273, 17.692], [4.117, 5.044, 21.308], [2.366, 9.183, 21.034], [7.576, 5.172, 19.158], [9.368, 1.209, 20.844], [0.183, 8.099, 18.552], [7.615, 6.41, 22.779], [0.064, 3.012, 12.328], [5.626, 1.544, 18.799], [0.573, 5.232, 19.103], [9.316, 4.388, 14.44], [4.116, 3.605, 22.841], [9.244, 10.274, 15.574], [0.433, 7.035, 14.962], [6.774, 9.286, 17.706], [3.914, 8.643, 15.499], [9.382, 5.432, 13.217], [2.264, 7.221, 13.883], [1.809, 6.271, 12.578], [1.649, 6.995, 16.592], [1.254, 4.044, 13.26], [7.469, 3.83, 18.018], [3.794, 8.674, 16.986], [8.153, 2.576, 12.613], [7.086, 3.851, 12.946], [0.594, 0.146, 19.228], [2.713, 4.76, 12.825], [2.28, 1.401, 16.596], [4.049, 4.166, 11.956], [7.601, 7.651, 18.618], [8.994, 8.127, 13.087], [3.727, 2.539, 18.786], [9.508, 6.423, 16.556]]}, "structure_after_r2SCAN": {"cell_angstrom": [10.5, 10.5, 28.0], "elements": "O Si O Si O O Si Si O Si O Si O O O O Si O O O O Si Si O O O Si O O O O O Si O O O O Si O O O O Si O O Si Si Si O O O Si O O Si O O O O O O Si Si O O O O O Si Si Si Si O Hf O O Hf O O O Hf Hf O O O Hf O Hf O Hf O O Hf O O O O Hf O O O O O Hf Hf O O Hf Hf O O Hf Hf O Hf O O Hf O O O O O O O O Hf O Hf O Hf O O O O O O Hf O O O Hf Hf Hf O Be O Be O Be Ge Be O Be O O O Ge O Be O O", "tags": "001110000111110001010111100110010101011101101011111100110110000000000011112222222112121111212222121111112121222222222121111222211122121211112111111111111111111111", "positions_angstrom": [[10.264, 2.8, 5.429], [2.263, 7.018, 6.974], [5.758, 3.631, 12.077], [8.653, 10.15, 10.832], [4.374, 6.976, 10.615], [3.798, 2.827, 8.218], [10.419, 5.594, 7.469], [8.931, 3.667, 5.938], [3.517, 6.931, 5.97], [5.268, 7.96, 11.529], [2.386, 1.158, 9.794], [3.658, 2.133, 9.688], [8.086, 4.937, 12.087], [5.745, 9.2, 10.649], [2.628, 7.058, 8.554], [5.298, 7.05, 7.794], [6.586, 6.3, 8.386], [8.307, 9.311, 12.161], [7.691, 7.498, 8.452], [8.862, 6.838, 10.667], [1.378, 5.684, 6.79], [1.193, 8.393, 17.102], [3.315, 8.615, 13.897], [9.046, 2.844, 9.965], [10.464, 8.67, 13.368], [4.754, 1.205, 6.277], [3.985, 2.627, 6.614], [7.432, 0.481, 10.176], [1.087, 9.934, 11.32], [5.816, 10.239, 8.248], [1.142, 0.468, 6.059], [4.481, 8.534, 12.794], [9.658, 3.0, 8.499], [10.458, 0.647, 13.666], [2.437, 2.69, 6.066], [7.856, 1.268, 14.769], [10.167, 6.987, 8.245], [7.478, 6.086, 11.136], [4.945, 1.268, 10.154], [9.699, 0.826, 11.167], [7.506, 3.908, 5.152], [3.013, 9.074, 10.031], [5.938, 10.548, 9.811], [3.308, 9.922, 7.369], [2.332, 9.902, 13.597], [5.055, 7.336, 6.207], [1.831, 10.158, 9.889], [9.082, 7.643, 9.247], [6.629, 5.612, 9.852], [5.948, 3.103, 16.844], [9.294, 9.168, 9.687], [2.676, 2.747, 15.259], [1.452, 8.335, 6.465], [1.031, 9.946, 8.466], [2.905, 7.441, 10.08], [3.378, 3.273, 10.79], [5.306, 8.948, 5.983], [1.847, 6.845, 11.089], [6.525, 7.054, 12.03], [5.923, 6.235, 5.341], [10.247, 4.506, 8.651], [1.723, 9.815, 7.044], [6.281, 4.722, 5.913], [6.855, 5.044, 7.402], [4.933, 3.802, 5.985], [8.547, 2.899, 7.321], [9.44, 5.187, 6.248], [0.447, 2.175, 7.914], [0.943, 2.064, 6.344], [4.836, 10.209, 6.942], [0.878, 10.002, 12.902], [9.479, 2.396, 11.458], [0.61, 5.65, 13.075], [2.481, 0.908, 18.114], [0.671, 6.426, 22.308], [0.666, 8.867, 22.369], [9.42, 2.479, 21.947], [2.417, 6.475, 20.349], [4.166, 6.424, 22.306], [2.418, 1.227, 20.365], [2.417, 7.721, 21.938], [6.041, 2.13, 15.093], [7.8, 2.464, 18.449], [9.417, 9.2, 20.556], [1.065, 2.648, 18.21], [5.92, 2.479, 21.947], [4.306, 0.097, 18.729], [8.021, 5.497, 15.06], [5.055, 8.086, 17.543], [2.485, 4.228, 18.123], [5.914, 6.479, 20.348], [0.272, 8.996, 15.866], [0.67, 5.062, 20.831], [2.418, 3.945, 20.55], [7.669, 8.867, 22.371], [0.668, 3.624, 22.366], [8.888, 6.84, 13.645], [9.418, 7.723, 21.94], [6.646, 5.529, 16.549], [6.868, 3.842, 14.351], [1.284, 3.035, 14.42], [4.069, 2.598, 14.261], [7.84, 9.035, 15.72], [9.555, 6.526, 18.234], [4.168, 10.314, 20.847], [5.823, 0.59, 16.536], [9.421, 6.475, 20.352], [9.626, 2.551, 14.461], [7.669, 10.315, 20.85], [5.92, 3.95, 20.552], [7.669, 1.182, 22.324], [2.418, 2.477, 21.947], [0.668, 10.314, 20.848], [9.422, 3.945, 20.548], [7.671, 5.061, 20.829], [0.671, 1.18, 22.324], [4.166, 8.866, 22.368], [9.838, 1.697, 18.284], [4.169, 1.18, 22.323], [7.466, 10.48, 18.668], [4.212, 5.283, 18.655], [2.814, 4.066, 16.216], [9.849, 1.244, 16.26], [5.919, 9.204, 20.56], [7.672, 3.624, 22.362], [5.919, 1.231, 20.365], [5.917, 7.722, 21.938], [8.763, 3.797, 16.267], [5.884, 6.426, 18.225], [2.502, 9.285, 17.429], [4.168, 5.061, 20.83], [2.417, 9.2, 20.556], [7.711, 5.127, 18.708], [9.419, 1.226, 20.366], [0.202, 8.073, 18.323], [7.666, 6.427, 22.302], [0.213, 3.116, 12.207], [5.665, 1.592, 18.34], [0.625, 5.224, 18.652], [9.424, 4.462, 14.099], [4.167, 3.622, 22.363], [9.27, 10.205, 15.14], [0.481, 7.05, 14.7], [6.749, 9.278, 17.313], [4.006, 8.748, 15.304], [9.51, 5.431, 12.874], [2.338, 7.3, 13.729], [1.994, 6.24, 12.478], [1.654, 7.014, 16.358], [1.219, 4.028, 13.064], [7.473, 3.881, 17.43], [3.814, 8.699, 16.772], [8.328, 2.506, 12.618], [7.197, 3.687, 12.736], [0.576, 0.19, 18.678], [2.777, 4.696, 12.87], [2.603, 1.413, 16.17], [4.085, 3.665, 12.347], [7.611, 7.633, 18.183], [9.046, 8.166, 12.803], [3.789, 2.568, 18.404], [9.512, 6.377, 16.179]]}, "run_times": ["melt and quench of 2 cells with the learned potential PET-MAD, 64 runs (162 atoms): 2,275 to 5,627 s each on 4 vCPUs (AMD EPYC, Intel Xeon).", "r²SCAN relaxation, 128 runs (162 atoms): 109 to 960 s each on 16 vCPUs (AMD EPYC, Intel Xeon).", "HSE06 single point, 4 runs (162 atoms): 334 to 816 s each on 16 vCPUs (AMD EPYC, Intel Xeon)."]}